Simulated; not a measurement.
{"formula": "Sn3Se2I2", "space_group": "C2/m", "property": "relaxed structure and formation energy", "method": {"name": "r²SCAN+rVV10", "program": "our DFT code", "known_error": "On compounds with a large volume per atom in our tests, it missed measured formation enthalpies by 0.06 eV per atom and volumes by 1.7% on average. Its competing phases and elements may have used any of our builds. Put on one zero, their energies agreed within 0.13 meV per atom in nine of ten, but about one magnetic run in fifty ended in another state."}, "notes": ["A learned potential took the relaxation's first steps, and DFT finished it. No distortion of lower symmetry was looked for, except any that an order of spins or orbitals brings, so the crystal may be unstable against one.", "The values with spin–orbit coupling rest on a further run, with no atom moved. All the others leave it out. In our tests on six compounds, our DFT code and VASP differed by 0.01 eV per atom on average in the coupling's effect on the formation energy.", "The hull is built from a list of measured and predicted phases of these elements, in the same method. Most of those were relaxed by a learned potential and then loosely by DFT, which in a few left the potential's cell as it was.", "A label such as Sn1 counts that element's sites, in the structure's order.", "Our list of phases has no other structure of this formula, so none was compared."], "caution": "Some of these results are doubtful; see the notes after them.", "values": {"formation_energy_eV_per_atom": -0.454, "energy_above_hull_meV_per_atom": 44, "cohesive_energy_eV_per_atom": 3.13, "band_gap_eV": 0.68, "gap_is_direct": true, "least_direct_gap_eV": 0.68, "density_g_per_cm3": 5.33, "volume_Å3_per_atom": 34.16, "magnetic_order": "none", "formation_energy_with_spin_orbit_eV_per_atom": -0.439, "band_gap_with_spin_orbit_eV": 0.6, "least_direct_gap_with_spin_orbit_eV": 0.6, "dimensions_of_bonding": 3, "is_polar": false, "nearest_neighbours_Å": {"Sn–Se": 2.78, "Sn–I": 3.14}, "neighbours": {"Sn1": "4 Se at 2.99 Å and 2 I at 3.14 Å [SnSe₄I₂ octahedron]", "Sn2": "3 Se (1 at 2.78 and 2 at 2.96 Å) and 3 I (2 at 3.27 and 1 at 3.56 Å) [SnSe₃I₃ octahedron, uneven bonds, angles 82 to 95°]", "Se": "5 Sn (1 at 2.78, 2 at 2.96 and 2 at 2.99 Å)", "I": "4 Sn (1 at 3.14, 2 at 3.27 and 1 at 3.56 Å)"}, "lowest_mixture_of_other_formulas": [{"formula": "SnSe", "space_group": "Pnma", "share_of_atoms": 0.571, "formation_energy_eV_per_atom": -0.478, "structure_is_from": "the Materials Project"}, {"formula": "SnI2", "space_group": "P3m1", "share_of_atoms": 0.429, "formation_energy_eV_per_atom": -0.523, "structure_is_by_analogy": true}], "energy_above_that_mixture_meV_per_atom": 44}, "structure": {"cell": {"a": 14.021, "b": 4.296, "c": 8.034, "beta": 98.71}, "sites": [["Sn", "2a", 0, 0, 0], ["Sn", "4i", 0.2465, 0, 0.7815], ["Se", "4i", 0.3678, 0, 0.0893], ["I", "4i", 0.1127, 0, 0.3682]], "relaxed_in": "r²SCAN+rVV10", "before_relaxation": {"source": "a calculated one from the Alexandria database", "space_group": "C2/m", "cell": {"a": 14.218, "b": 4.369, "c": 8.301, "beta": 99.31}, "sites": [["Sn", "2a", 0, 0, 0], ["Sn", "4i", 0.2452, 0, 0.7855], ["Se", "4i", 0.3678, 0, 0.0845], ["I", "4i", 0.1179, 0, 0.3599]]}}, "notes_on_the_results": {"notes": ["With a gap as narrow as this crystal's, r²SCAN+rVV10 can put the wrong valley lowest, as it does in Ge.", "Through its 4 Se and 2 I, Sn1 shares edges with 8 Sn, and corners with 6 Sn (Sn–Se/I–Sn 173 to 178°). Through its 3 Se and 3 I, Sn2 shares edges with 9 Sn, and corners with 3 Sn (Sn–Se/I–Sn 173 to 178°).", "The formation energy is relative to grey Sn, trigonal Se and solid I₂.", "No moments survive from a start with parallel spins.", "The band gap is direct, at a point near k = (0.9, 0, 0.05). Here k is in the reciprocal axes of the conventional cell.", "At its size, the gap in r²SCAN+rVV10 is typically 20 to 40% too narrow, by our tests, and can be under half the real one."]}, "run_times": {"relaxation_and_ground_state": ["The learned potential PET-MAD, first guess at the structure, which DFT may not use (7 atoms): 12 s on 4 vCPUs (AMD EPYC).", "Our DFT code, r²SCAN+rVV10 single point, 2 runs (7 atoms): 11 s (60 k-points) and 12 s (48 k-points, spin-polarised) on 4 vCPUs (Intel Xeon).", "Our DFT code, r²SCAN+rVV10 relaxation, 2 runs (7 atoms): 30 s (200 k-points, 5 steps) and 31 s (80 k-points, 8 steps) on 4 vCPUs.", "Our DFT code, r²SCAN+rVV10 single point with band energies, 3 runs (7 atoms, 96 k-points): from 8 s (bands at 12 k-points) to 28 s (bands at 168 k-points) on 4 vCPUs, summing to 47 s.", "Our DFT code, r²SCAN+rVV10+SOC single point with band energies (7 atoms, 60 k-points, bands at 13 k-points): 17 s on 4 vCPUs (Intel Xeon 6975P-C).", "Together these used 11 vCPU-minutes."]}}